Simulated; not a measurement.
{"formula": "CaIn2Sn2", "space_group": "Cmcm", "property": "optical response and colour of a metal", "method": {"name": "r²SCAN", "program": "dft", "known_error": "In our tests on 21 metals, its reflectance near 633 nm missed the measured one by 4 percentage points in the median, but by 19 to 28 in copper, TiN and AuAl₂, and in an earlier test by 38 in VN."}, "notes": ["The spectrum is that of independent particles, without local fields or spin–orbit coupling. The free electrons' damping isn't calculated, but taken as 0.1 eV. The transitions between bands are smeared by 0.1 eV, and their lifetimes, which would smooth peaks and dips, are left out.", "A reflectance is a flat surface's at normal incidence, and the colour is that of its mirror reflection in daylight. They and ε are means over polarisations. The film is free-standing and has that mean ε, and the sunlight is AM1.5G. The sphere is far smaller than the wavelength, and a value for a range is a mean over photon energy.", "The lowest plasmon is taken as the first energy at which ε₁ rises through zero with an ε₂ under 2, or under 5 if that zero is sharp. The strongest peak of energy loss can lie far higher. Over 8 eV ε₁ often grazes zero, so the plasmon can be many eV wide, and another zero could have counted. Its energy hasn't been tested against measurement.", "The remaining notes are on the crystal's structure and ground state.", "r²SCAN puts grey tin, the reference for Sn, about 0.1 eV per atom too far below white tin, the metal (against the real difference in Mehl et al., arXiv:2010.07168). So a metal's formation energy can be about 0.1 eV too high for each Sn atom, as our fit to measured intermetallics also finds, with a wide scatter. That changes its energy above the hull only where elemental Sn is a competing phase."], "structure": {"cell": {"a": 4.662, "b": 24.852, "c": 4.575}, "sites": [["Ca", "4c", 0, 0.1494, 0.25], ["In", "4c", 0, 0.5481, 0.25], ["In", "4c", 0, 0.9533, 0.25], ["Sn", "4c", 0, 0.356, 0.25], ["Sn", "4c", 0, 0.7497, 0.25]], "relaxed_in": "r²SCAN", "starting_structure": "a calculated one from the Alexandria database"}, "values": {"unscreened_plasma_energy_of_free_electrons_eV": 5.71, "least_unscreened_plasma_energy_over_polarisations_eV": 5.38, "polarisation_of_plasmon_and_onset": "none, as they are those of the mean ε", "lowest_plasmon_eV": 12.22, "interband_onset_eV": null, "reflectance_percent": {"450 nm": 80, "550 nm": 79, "633 nm": 81, "650 nm": 81}, "permittivity_at_633_nm": {"ε1": -27, "ε2": 21}, "interband_ε2": {"0.5 eV": 199, "0.75 eV": 105, "1 eV": 55, "1.25 eV": 39, "1.5 eV": 35, "2 eV": 20, "3 eV": 7.6, "5 eV": 3.2}, "plasmonic_quality_−ε1/ε2_at_633_nm": 1.3, "colour_CIELAB": {"L*": 91, "a*": 1, "b*": 0, "C*": 1}, "sunlight_absorbed_by_an_opaque_piece_percent": 18, "daylight_through_a_10_nm_film_percent": 17, "width_of_hyperbolic_range_eV": 0.0, "absorption_of_a_small_sphere_in_water_um2_per_um3": {"400 to 700 nm": 8.5, "700 to 1350 nm": 2.0}, "mean_interband_ε2_from_800_to_2500_nm": 77}, "ground_state": {"method": "r²SCAN", "program": "dft", "energy_above_hull_meV_per_atom": 101, "magnetic_order": "none"}, "notes_on_the_results": {"notes": ["The free electrons' plasma energy is 5.71 eV (5.8 along a, 5.4 along b and 5.9 along c). With the transitions between bands, the lowest plasmon lies at 12.22 eV, where the mean ε₁ rises through zero and ε₂, with the free electrons' part, is 0.19.", "The mean ε₂ of the transitions between bands is already over 1 at 0.3 eV, the lowest energy that is looked at, so no onset is given. A clear window, in which it stays under 1 just above the plasmon, is looked for only where the plasmon lies under 5 eV.", "At 633 nm, depending on the polarisation, it reflects 80% along a, 83% along b and 79% along c, a contrast of 4 points.", "The absorption of a small sphere of it in water has no strong, clear peak between 0.5 and 5 eV, but rises to 138 μm² per μm³ by 5 eV. The sphere's plasmon needs ε₁ near −3.5 and a small ε₂."]}, "run_times": {"this_property": ["r²SCAN single point with independent-particle optics (10 atoms, 240 k-points, 149 bands, k·p interpolation between the k-points): 2.5 min on 4 vCPUs (AMD EPYC)."]}}